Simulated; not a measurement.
{"formula": "Rb2Se2", "space_group": "P-62m", "property": "point defect", "of": {"defect": "Br on Se's site", "site": ["Se", "4h", "1/3", "2/3", 0.1969]}, "method": {"name": "r²SCAN+rVV10 supercell at one k-point, searched from several starting structures in PBEsol, corrected for its size, and set against HSE06's band edges", "program": "VASP 6.6.1, with our DFT code for the band edges and the permittivity, and pydefect 0.10.1 for the correction", "known_error": "Twenty donors' levels were 0.15 eV from measured ones on average, but the seven deeper than 0.1 eV were 0.4 off and the worst 1.4, and localised holes were up to 0.8 eV too deep; formation energies were 0.5 eV off for Schottky and Frenkel pairs, nearly all in halides, and a like calculation of neutral oxygen vacancies was 0.8 eV off."}, "notes": ["Charges from +1 to −3 were calculated, in a supercell of 48 atoms whose images lie 11.1 Å apart. There, at one mean-value k-point, away from Γ, VASP relaxed 18 defect structures with PBEsol, and then, with r²SCAN+rVV10, the best at each charge that the defect held. A relaxation stops, often at its first step in the second functional, once it is predicted to gain under 4 meV more in the first or 8 meV in the second, and that gain is counted. One that runs out of steps may have up to 50 meV left. The size correction (after Kumagai and Oba) uses a static permittivity of 4.7 to 6.8 by axis.", "Only the nearest neighbours are listed, so longer bonds may be left out.", "The remaining notes are on the crystal's structure and ground state.", "A real form can lie above another if it is made at high pressure or temperature. DFT can also misrank two forms, as r²SCAN puts rutile above anatase, and hcp Co above bcc.", "The gap in r²SCAN+rVV10 is typically 20 to 30% too narrow, by our tests."], "caution": "Some of these results are doubtful; see the notes after them.", "values": {"host_band_gap_eV": 1.87, "stable_charges": [0, -1], "further_charges_may_be_stable": true, "transition_levels": [{"charges": "0/-1", "above_valence_band_eV": 1.07, "below_conduction_band_eV": 0.81, "kind": "hole localised at the defect"}], "formation_energy_with_fermi_level_at_valence_band_top_eV": {"+1": null, "0": null, "-1": null}, "formation_energy_with_fermi_level_in_mid_gap_eV": null, "growth_for_these_energies": {"favours_the_defect": "most", "chemical_potentials_from_elements_at_0_K_eV": {"Br": -2.18, "Se": -0.42}, "in_equilibrium_with": ["solid RbBr from the Materials Project"]}, "unpaired_electrons": {"0": 1, "-1": 0}}, "structure": {"cell": {"a": 9.272, "c": 6.145}, "sites": [["Rb", "3f", 0.3134, 0, 0], ["Rb", "3g", 0.6479, 0, 0.5], ["Se", "2e", 0, 0, 0.3045], ["Se", "4h", "1/3", "2/3", 0.1969]], "relaxed_in": "r²SCAN+rVV10", "starting_structure": "a calculated one from the Materials Project"}, "ground_state": {"method": "r²SCAN+rVV10", "program": "our DFT code", "energy_above_hull_meV_per_atom": 14, "magnetic_order": "none"}, "notes_on_the_results": {"notes": ["Aligned by the mean electrostatic potential, HSE06's valence-band top lies 0.35 eV below r²SCAN+rVV10's, and its conduction-band bottom 0.36 eV above r²SCAN+rVV10's, whose gap is 1.17 eV with the supercell's settings. Unless it is said below, a deep level stays put while those edges move, so its depth changes by that edge's shift.", "At the level (0/−1) the hole is localised on a pair of Se that were 2.88 Å apart. Its energy is taken from the orbital that it empties, in the distorted cell with that orbital filled, since r²SCAN would spread it out, and moves with the valence-band top from r²SCAN to HSE06. In our tests holes that spread this far over their neighbours came out 0.2 to 0.3 eV too deep in a cell of the usual size. It isn't known whether the defect can turn positive, since no starting structure put a second hole into the first one's distortion.", "At a charge of −1, it has 6 Rb at 3.41 to 3.46 Å and 2 Se at 3.47 Å, where Se had 1 Se at 2.42 Å and 6 Rb at 3.41 to 3.54 Å, and lies 0.3 Å off the site, and 2 Se atoms have moved 0.6 to 0.7 Å away from the defect's site. At a charge of −3, it has 6 Rb at 3.36 to 3.57 Å and 2 Se at 3.44 to 3.48 Å, where Se had 1 Se at 2.42 Å and 6 Rb at 3.41 to 3.54 Å, and lies 0.3 Å off the site, and 4 Se atoms have moved 0.6 to 0.7 Å off their sites. At a charge of 0 the defect has the localised hole. It is shared by two Se, which close from 2.88 to 2.64 Å and hold 33% and 26% of its orbital.", "At a charge of +1 it or the atoms near it can rearrange, but the best such structure that was found didn't come out stable: it has 6 Rb at 3.37 to 3.50 Å and 2 Se at 3.61 to 3.71 Å, where Se had 2 Se at 2.42 to 3.73 Å and 6 Rb at 3.41 to 3.54 Å, and 3 Se atoms have moved 0.9 to 1.1 Å off their sites.", "At a charge of +1 at least one starting structure didn't settle, or rearranged the whole cell, and is left out. It didn't settle on every site, so a lower one may have been missed.", "The last two electrons at a charge of −3 were also put into the perfect crystal, with their distortion, and relaxed as the defect was. Their level there is 1.54 eV above the valence-band top. The defect's own level can't be set directly against that, since its size correction puts the whole charge at the guest. With the guest and the pair corrected as two point charges instead, the defect binds each electron 0.19 eV less deeply than the perfect crystal does. The crystal may also hold a deeper pair of another kind, which wasn't sought.", "These further numbers aren't settled. With a calculated band mass of 1.9 free-electron masses, a hydrogen-like model would bind the hole at a charge of −2 by roughly 8.5 eV, though it doesn't hold for so tight an orbit.", "At a charge of −3 the last two electrons are bound hardly more deeply, if at all, than a pair that the perfect crystal holds by itself. So they may well be the host's, and that charge isn't counted. By this method a hole also traps itself in the perfect crystal, by 0.23 eV, so no more than the rest of its depth binds it to the defect. Whether a charge more negative than −1 is stable isn't known, since that turns on an energy that this method can't give.", "Br₂ is taken as no richer than at 1000 K and 1 bar, and all else is at 0 K. With the Fermi level near enough to the conduction-band bottom its energy may be below zero, and if so it would form until it had pushed the Fermi level back.", "At one or more charges, the potentials at the distant atoms, on which the correction for the supercell's size is aligned, disagree among themselves. So that correction is unusually uncertain there, and the values that it's likeliest to spoil aren't given.", "The remaining notes are on the crystal's structure and ground state.", "The crystal lies 14 meV per atom above another structure of this formula, one built by analogy with a form of RbTe, in space group Pbam."]}, "run_times": {"this_property": ["Our DFT code, r²SCAN single point, 2 runs (12 atoms): 17 s (36 k-points) and 27 s (96 k-points) on 4 vCPUs (AMD EPYC).", "Our DFT code, r²SCAN single point with band energies (12 atoms, 36 k-points, bands at 44 k-points): 20 s on 16 vCPUs (AMD EPYC).", "Our DFT code, r²SCAN single point with band energies, 2 runs (12 atoms, 36 k-points): 22 s (bands at 6 k-points) and 25 s (bands at 12 k-points) on 4 vCPUs (AMD EPYC).", "Our DFT code, HSE06 single point with band energies (12 atoms, 45 k-points, bands at 1 k-point): 81 s on 16 vCPUs (AMD EPYC).", "Our DFT code, r²SCAN single point with band energies (12 atoms, 80 k-points, bands at 4 k-points): 17 s on 4 vCPUs (AMD EPYC).", "Our DFT code, r²SCAN DFPT Γ-point phonons, permittivity and Born charges with their ground state (12 atoms, 45 k-points, further k-points of its own for the field's response): 79 s on 16 vCPUs (AMD EPYC).", "pydefect, finite-size charge corrections, 38 runs: 2 to 4 s each on 4 vCPUs, summing to 94 s.", "Its runs, timed or not, include those on the perfect crystal, and any on an element, but not those behind its hull of competing phases."]}}